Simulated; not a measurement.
{"guest": "Ni", "face": "Al₃Ta(110)", "about": "Ni in place of Al, from the face inwards. That bears on whether it gathers at the face of a growing film of Al3Ta, or is buried in it. The face was cut from the crystal with a = 3.85, c = 8.55 Å, with Al outermost.", "method": "Plane-wave PAW DFT in VASP 6.6.1, with its usual datasets at 450 eV. rev-vdW-DF2 made the structures, from the proposals of the learned potential PET-MAD. RPBE, BEEF-vdW and r²SCAN+rVV10 are single points on those, with all lengths scaled to each one's own lattice. The face is an ideal one, in a small cell with no other defect, and energies are electronic unless they say otherwise. The slab is Al42Ta12, 10.8 Å thick with its lowest 18 atoms held, in a cell of 0.70 nm² by 24.4 Å. Its k-mesh is 3×3 for structures and 4×4 shifted for energies, which are extrapolated from a Gaussian smearing of 0.2 eV, and have a dipole correction. The slab's runs have no spin, and each state was tested for a magnet from one start in rev-vdW-DF2. Against rev-vdW-DF2's, lengths are +0.9% in RPBE, +0.2% in BEEF-vdW, -0.5% in r²SCAN+rVV10. The guest is counted from ferromagnetic solid Ni, and the atom that it replaces from solid Al, which needn't be in equilibrium with this compound.", "search": "One Al atom was replaced in each of 4 of its planes, which belong to 2 unlike sublattices. Energies are compared within each. At each site, PET-MAD relaxed 32 starts up to 1.5 Å off the site, and DFT the lowest one or two that stayed within 2.4 Å of it and left the other atoms on theirs. Any structure in which whole planes of the film had slid was set aside, even if lower, since these values are for the unfaulted film. The guest may be lower between the atoms, on top of the face, or where a neighbour has filled the site, none of which is sought here, and nor is any barrier.", "known_errors": ["Our check against measurements, mostly quoted ones, had only lone atoms in pure metals, with no halogen and only two on a lattice site. It added the interstitials' zero-point energies. For the deepest H's energy against the enthalpy of solution in the bulk, in 14 cases (H), rev-vdW-DF2 was off by a mean 0.11 eV (24% of their mean size), and by 21% in the changes between them, which met our mark. The first figure is 42% in RPBE, 52% in BEEF-vdW and 23% in r²SCAN+rVV10. For the face's state against the deepest, beside the enthalpy of segregation, in 15 cases (C, S, Si and H), rev-vdW-DF2 was off by a mean 0.29 eV (23% of their mean size), and by 56% in the changes between them, which missed our mark. The first figure is 25% in RPBE, 25% in BEEF-vdW and 30% in r²SCAN+rVV10. Those on a lattice site were off by 0.70 eV (50%) and 0.75 eV (79%), against measurements that we had marked beforehand as weak.", "In random samples, the differences between a case's states and tops moved by a mean 0.01 eV (1% of their mean size) and at most 0.10 eV, in 174 cases, with two more k-points each way in rev-vdW-DF2. Lone atoms' formation energies then moved by a mean 0.01 eV (1% of their mean size) and at most 0.14 eV, in 171 cases. The Bader charges' grid wasn't tested.", "Our DFT code, a second code with its own datasets, differed on the energies between states and tops by a mean 0.02 eV (1% of their mean size) and at most 0.14 eV, in 122 cases, and in r²SCAN+rVV10 by a mean 0.02 eV (1% of their mean size) and at most 0.15 eV, in 122 cases. It didn't repeat the formation energies.", "On lattice sites, a larger slab moved those differences in rev-vdW-DF2 by a mean 0.11 eV (13% of their mean size) and at most 0.53 eV, in 18 cases, and the formation energies by a mean 0.09 eV (5% of their mean size) and at most 0.59 eV, in 20 cases.", "Between the atoms, a larger slab moved those differences in rev-vdW-DF2 by a mean 0.08 eV (4% of their mean size) and at most 0.37 eV, in 9 cases, and the formation energies by a mean 0.05 eV (4% of their mean size) and at most 0.20 eV, in 9 cases.", "With three times the starts, on the same potential, 1 of 119 states and 1 of 15 tops were new or over 0.05 eV lower."], "sites": [{"site_under_the_outermost_atoms_Å": 0.0, "sublattice": "A", "the_guest_lies": "in the site", "formation_energy_eV": {"rev-vdW-DF2": 0.45, "RPBE": 0.35, "BEEF-vdW": 0.38, "r²SCAN+rVV10": 0.69, "range": "0.34 eV, 73% of their mean size", "signs": "agree"}, "energy_over_that_at_5.3_Å_eV": {"rev-vdW-DF2": 0.23, "RPBE": 0.17, "BEEF-vdW": 0.17, "r²SCAN+rVV10": 0.28, "range": "0.11 eV, 52% of their mean size", "signs": "agree"}, "in_rev-vdW-DF2": {"move_off_the_site_Å": 0.24, "height_over_the_clean_face's_outermost_atoms_Å": -0.24, "nearest_neighbours_Å": {"Al": [2.36, 2.55, 2.55, 2.58, 2.58], "Ta": [2.77, 2.77]}, "bader_charge_e": -1.33, "largest_move_of_a_film_atom_Å": 0.17, "it_and_its_neighbours_Å": "Ni 0.00 0.00 -0.24; Al 0.00 0.00 -2.60; Al -2.04 -1.32 -1.02; Al 2.04 1.32 -1.02; Al 0.06 -2.56 0.03; Al -0.06 2.56 0.03; Ta 2.17 -1.39 -1.27; Ta -2.17 1.39 -1.27"}}, {"site_under_the_outermost_atoms_Å": 1.1, "sublattice": "B", "the_guest_lies": "in the site", "formation_energy_eV": {"rev-vdW-DF2": 0.47, "RPBE": 0.42, "BEEF-vdW": 0.45, "r²SCAN+rVV10": 0.69, "range": "0.27 eV, 53% of their mean size", "signs": "agree"}, "energy_over_that_at_4.0_Å_eV": {"rev-vdW-DF2": -0.15, "RPBE": -0.14, "BEEF-vdW": -0.15, "r²SCAN+rVV10": -0.15, "range": "0.01 eV, 7% of their mean size", "signs": "agree"}, "in_rev-vdW-DF2": {"move_off_the_site_Å": 0.04, "height_over_the_clean_face's_outermost_atoms_Å": -1.09, "nearest_neighbours_Å": {"Al": [2.6, 2.6, 2.6, 2.6, 2.93, 2.93, 2.93, 2.93], "Ta": [2.8, 2.8, 2.91]}, "bader_charge_e": -0.94, "largest_move_of_a_film_atom_Å": 0.17, "it_and_its_neighbours_Å": "Ni 0.00 0.00 -1.09; Al 1.98 -1.31 -0.03; Al 1.98 1.31 -0.03; Al -1.98 -1.31 -0.03; Al -1.98 1.31 -0.03; Ta 0.00 -2.80 -1.27; Ta 0.00 2.80 -1.27; Ta 0.00 0.00 -4.00; Al 2.09 -1.35 -2.63; Al 2.09 1.35 -2.63; Al -2.09 -1.35 -2.63; Al -2.09 1.35 -2.63"}}, {"site_under_the_outermost_atoms_Å": 4.0, "sublattice": "B", "the_guest_lies": "in the site", "formation_energy_eV": {"rev-vdW-DF2": 0.62, "RPBE": 0.56, "BEEF-vdW": 0.6, "r²SCAN+rVV10": 0.84, "range": "0.28 eV, 43% of their mean size", "signs": "agree"}, "in_rev-vdW-DF2": {"move_off_the_site_Å": 0.11, "height_over_the_clean_face's_outermost_atoms_Å": -3.86, "nearest_neighbours_Å": {"Ta": [2.63, 2.74, 2.74, 2.83], "Al": [2.73, 2.73, 2.73, 2.73, 2.88, 2.88, 2.88, 2.88]}, "bader_charge_e": -0.87, "largest_move_of_a_film_atom_Å": 0.08, "it_and_its_neighbours_Å": "Ni 0.00 0.00 -3.86; Ta 0.00 0.00 -1.23; Al -2.07 1.34 -2.69; Al -2.07 -1.34 -2.69; Al 2.07 -1.34 -2.69; Al 2.08 1.34 -2.69; Ta 0.00 2.74 -4.00; Ta 0.00 -2.74 -4.00; Ta 0.00 0.00 -6.69; Al -2.08 1.34 -5.33; Al -2.08 -1.34 -5.33; Al 2.09 1.34 -5.33; Al 2.09 -1.34 -5.33"}}, {"site_under_the_outermost_atoms_Å": 5.3, "sublattice": "A", "the_guest_lies": "in the site", "formation_energy_eV": {"rev-vdW-DF2": 0.22, "RPBE": 0.18, "BEEF-vdW": 0.21, "r²SCAN+rVV10": 0.42, "range": "0.24 eV, 93% of their mean size", "signs": "agree"}, "in_rev-vdW-DF2": {"move_off_the_site_Å": 0.05, "height_over_the_clean_face's_outermost_atoms_Å": -5.39, "nearest_neighbours_Å": {"Al": [2.58, 2.62, 2.62, 2.67, 2.71, 2.71, 2.77, 2.78], "Ta": [2.88, 2.88, 2.92, 2.92]}, "bader_charge_e": -1.09, "largest_move_of_a_film_atom_Å": 0.17, "it_and_its_neighbours_Å": "Ni 0.00 0.00 -5.39; Al 0.00 0.00 -2.81; Al 0.00 -2.62 -5.36; Al 0.00 2.62 -5.36; Al 0.00 0.00 -8.07; Al 2.00 -1.31 -6.67; Al -2.00 1.31 -6.67; Al -2.03 -1.32 -4.04; Al 2.03 1.32 -4.04; Ta -2.15 -1.38 -6.71; Ta 2.15 1.38 -6.71; Ta 2.16 -1.38 -3.99; Ta -2.16 1.38 -3.99"}}], "run_times": ["rev-vdW-DF2 single points on a crystal at several volumes in VASP, 3 runs (1 to 4 atoms): 356 to 444 s each on 16 vCPUs (AMD EPYC).", "RPBE single points on a crystal at several volumes in VASP, 3 runs (1 to 4 atoms): 19 to 73 s each on 16 vCPUs (AMD EPYC).", "BEEF-vdW single points on a crystal at several volumes in VASP, 3 runs (1 to 4 atoms): 347 to 571 s each on 16 vCPUs (AMD EPYC).", "r²SCAN+rVV10 single points on a crystal at several volumes in VASP, 3 runs (1 to 4 atoms): 100 to 232 s each on 16 vCPUs (AMD EPYC).", "a search with the learned potential PET-MAD, 5 runs (54 atoms): 43 to 58 s each on 16 vCPUs (AMD EPYC).", "rev-vdW-DF2 relaxation of a slab in VASP, with the learned potential PET-MAD choosing the steps, 7 runs (54 atoms): 272 to 935 s each on 16 vCPUs (AMD EPYC, Intel Xeon).", "rev-vdW-DF2 single point on a slab in VASP, with Bader's charges by critic2, 5 runs (54 atoms): 324 to 446 s each on 16 vCPUs (AMD EPYC, Intel Xeon).", "RPBE, BEEF-vdW and r²SCAN+rVV10 single points on a slab in VASP, 5 runs (54 atoms): 1,260 to 2,375 s each on 16 vCPUs (AMD EPYC, Intel Xeon).", "rev-vdW-DF2 test for spin in VASP, 5 runs (54 atoms): 876 to 2,824 s each on 16 vCPUs (AMD EPYC, Intel Xeon)."]}